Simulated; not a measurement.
{"formula": "HfPd14In", "space_group": "P4/mmm", "property": "Bader charges", "method": {"name": "r²SCAN, with Bader's analysis of the density", "program": "our DFT code", "known_error": "In our tests on over 100 crystals, our DFT code's and VASP's mean charges of an element differed by 0.01 e in the median, and by about 0.3 e at most, in perchlorates, where our DFT code's match a calculation with all the electrons."}, "notes": ["Sites are numbered by element in the order of the structure's list, and are given only where an element's atoms differ by 0.05 e or more.", "A Bader charge is not an oxidation state: in a salt it's usually smaller, and in an alloy it also counts how the atoms share the space.", "Our own script averages the atoms' charges, and gives any maximum of the density on a bond between two like atoms of a non-metal or metalloid to those atoms.", "Electrons between the atoms, as in an electride, count as an atom's unless the density has a maximum there.", "The values leave out spin–orbit coupling."], "structure": {"cell": {"a": 5.619, "c": 7.818}, "sites": [["Hf", "1a", 0, 0, 0], ["Pd", "1b", 0, 0, 0.5], ["Pd", "1d", 0.5, 0.5, 0.5], ["Pd", "2e", 0, 0.5, 0.5], ["Pd", "2f", 0, 0.5, 0], ["Pd", "8r", 0.2478, 0.2478, 0.2499], ["In", "1c", 0.5, 0.5, 0]], "relaxed_in": "r²SCAN", "starting_structure": "a calculated one from the Alexandria database"}, "values": {"mean_charges_e": {"Hf": 1.88, "Pd": -0.2, "In": 0.89}, "charges_of_unlike_sites_e": {"Pd1": -0.01, "Pd2": -0.06, "Pd3": -0.06, "Pd4": -0.37, "Pd5": -0.23}, "mean_basin_volumes_Å3": {"Hf": 12.1, "Pd": 15.8, "In": 14.1}}, "ground_state": {"method": "r²SCAN", "program": "our DFT code", "energy_above_hull_meV_per_atom": 28, "magnetic_order": "none"}, "run_times": {"this_property": ["Our DFT code, r²SCAN single point with Bader charges (16 atoms, 864 k-points): 39 s on 16 vCPUs (Intel Xeon)."]}}